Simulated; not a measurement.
{"formula": "HfS2", "space_group": "P6_3/mmc", "property": "relaxed structure and formation energy", "method": {"name": "r²SCAN+rVV10", "program": "dft", "known_error": "On layered crystals in our tests, it missed measured formation enthalpies by 0.08 eV per atom and volumes by 1.9% on average. Its competing phases and elements may have used one too. Put on one zero, their energies agreed within 0.13 meV per atom in nine of ten, but about one magnetic run in fifty ended in another state."}, "notes": ["A learned potential took the relaxation's first steps, and DFT finished it. No distortion of lower symmetry was looked for, except any that an order of spins or orbitals brings, so the crystal may be unstable against one.", "The values with spin–orbit coupling rest on a further run, with no atom moved. All the others leave it out.", "The hull is built from a list of measured and predicted phases of these elements, in the same method. Most of those were relaxed by a learned potential and then loosely by DFT, which in a few left the potential's cell as it was.", "In our tests the cohesive energies of 22 transition metals missed by 0.4 eV per atom on average, and a compound carries its elements' errors in proportion.", "The formation energy is relative to hcp Hf and orthorhombic S₈.", "The gap in r²SCAN+rVV10 is typically 20 to 30% too narrow, by our tests."], "caution": "Some of these results are doubtful; see the notes after them.", "structure": {"cell": {"a": 3.63, "c": 12.9}, "sites": [["Hf", "2a", 0, 0, 0], ["S", "4f", "1/3", "2/3", 0.1114]], "relaxed_in": "r²SCAN+rVV10", "before_relaxation": {"source": "a calculated one from the Alexandria database", "space_group": "P6_3/mmc", "cell": {"a": 3.646, "c": 14.085}, "sites": [["Hf", "2a", 0, 0, 0], ["S", "4f", "1/3", "2/3", 0.1026]]}}, "values": {"formation_energy_eV_per_atom": -1.78, "energy_above_hull_meV_per_atom": 26, "cohesive_energy_eV_per_atom": 6.06, "band_gap_eV": 1.35, "gap_is_direct": false, "least_direct_gap_eV": 2.0, "density_g_per_cm3": 5.47, "volume_Å3_per_atom": 24.54, "magnetic_order": "none", "formation_energy_with_spin_orbit_eV_per_atom": -1.778, "band_gap_with_spin_orbit_eV": 1.32, "least_direct_gap_with_spin_orbit_eV": 2.0, "dimensions_of_bonding": 2, "is_polar": false, "nearest_neighbours_Å": {"Hf–S": 2.54}, "neighbours": {"Hf": "6 S at 2.54 Å [HfS₆ octahedron]", "S": "3 Hf at 2.54 Å"}, "shortest_distances_of_other_pairs_Å": {"Hf–Hf": 3.63}, "lowest_mixture_of_other_formulas": [{"formula": "Hf13S24", "space_group": "P-1", "share_of_atoms": 0.822, "formation_energy_eV_per_atom": -1.789, "structure_is_by_analogy": true}, {"formula": "HfS3", "space_group": "P2_1/m", "share_of_atoms": 0.178, "formation_energy_eV_per_atom": -1.393, "structure_is_from": "the Materials Project"}], "energy_above_that_mixture_meV_per_atom": -61}, "measured": ["Measured on HfS2 (P-3m1): band gap 1.96 eV.", "Measured on HfS2 (P-3m1): band gap 2.06 eV (20 K, transmittance and thermoreflectance).", "Measured on HfS2 (P-3m1): band gap 2.06 eV (an indirect gap, at 20 K, by optical transmittance and thermoreflectance, on a single crystal).", "Measured on HfS2 (hexagonal, P-3m1): density 6.03 g/cm³ (theoretical density).", "Measured on HfS2 (P-3m1): density 6.03 g/cm³."], "notes_on_the_results": {"notes": ["In a separate calculation of its elastic constants at 0 K, a strain lowered the structure's energy, so it came out mechanically unstable. These values are for it undistorted.", "The strongest bonds, judged by their lengths, form layers, and the shortest contact between those is S–S at 3.58 Å.", "The crystal lies 26 meV per atom above another structure of this formula, in space group P-3m1. That structure has a formation energy of −1.806 eV per atom and 22.4 Å³ per atom, and is listed with 9 atoms in its primitive cell. On its own mesh of k-points, that structure's gap is 1.4 eV in r²SCAN+rVV10. The Materials Project or the COD lists a sample in that space group.", "No moments survive from a start with parallel spins.", "The band gap is indirect, from a point near k = (0.1, 0.1, 0) to M. The least direct gap lies at a point near k = (0.25, 0, 0). Here k is in the reciprocal axes of the conventional cell."]}, "run_times": {"relaxation_and_ground_state": ["The learned potential PET-MAD, first guess at the structure, which DFT may not use (6 atoms): 11 s on 4 vCPUs (AMD EPYC).", "r²SCAN+rVV10 single point, 2 runs (6 atoms): 3 s (72 k-points) and 5 s (98 k-points, spin-polarised) on 4 vCPUs (AMD EPYC).", "r²SCAN+rVV10 relaxation, 2 runs (6 atoms): 5 s (300 k-points, 4 steps) and 6 s (98 k-points, 7 steps) on 4 vCPUs (AMD EPYC).", "r²SCAN+rVV10 single point with band energies, 2 runs (6 atoms, 98 k-points): 4 s (bands at 35 k-points) and 11 s (bands at 58 k-points) on 4 vCPUs (AMD EPYC).", "r²SCAN+rVV10+SOC single point with band energies (6 atoms, 72 k-points, bands at 9 k-points): 6 s on 4 vCPUs (AMD EPYC).", "Together these used 3.4 vCPU-minutes."]}}